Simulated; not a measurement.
{"formula": "Y6Ge3S14", "space_group": "P3", "property": "relaxed structure and formation energy", "method": {"name": "r²SCAN", "program": "dft", "known_error": "On compounds other than oxides and halides in our tests, it missed measured formation enthalpies by 0.06 eV per atom and volumes by 1.6% on average. Its competing phases and elements may have used any of our builds. Put on one zero, their energies agreed within 0.13 meV per atom in nine of ten, but about one magnetic run in fifty ended in another state."}, "notes": ["A learned potential took the relaxation's first steps, and DFT finished it. No distortion of lower symmetry was looked for, except any that an order of spins or orbitals brings, so the crystal may be unstable against one.", "The hull is built from a list of measured and predicted phases of these elements, in the same method. Most of those were relaxed by a learned potential and then loosely by DFT, which in a few left the potential's cell as it was.", "In our tests the cohesive energies of 22 transition metals missed by 0.4 eV per atom on average, and a compound carries its elements' errors in proportion.", "A label such as Y1 counts that element's sites, in the structure's order.", "The formation energy is relative to hcp Y (ferromagnetic in r²SCAN, unlike the real metal; the moments lower that metal by about 40 meV per Y atom), diamond Ge and orthorhombic S₈.", "Our list of phases has no other structure of this formula, so none was compared.", "The gap in r²SCAN is typically 20 to 30% too narrow, by our tests."], "structure": {"cell": {"a": 9.822, "c": 5.906}, "sites": [["Y", "3d", 0.0256, 0.4714, 0], ["Y", "3d", 0.3034, 0.193, 0.5149], ["Ge", "1a", 0, 0, 0.0908], ["Ge", "1b", "1/3", "2/3", 0.5789], ["Ge", "1c", "2/3", "1/3", 0.2234], ["S", "1a", 0, 0, 0.7177], ["S", "1b", "1/3", "2/3", 0.2072], ["S", "3d", 0.0896, 0.2351, 0.2494], ["S", "3d", 0.1889, 0.7569, 0.7404], ["S", "3d", 0.4047, 0.2293, 0.9513], ["S", "3d", 0.515, 0.0786, 0.4466]], "relaxed_in": "r²SCAN", "before_relaxation": {"source": "a calculated one from the Alexandria database", "space_group": "P3", "cell": {"a": 9.908, "c": 5.843}, "sites": [["Y", "3d", 0.0259, 0.4671, 0], ["Y", "3d", 0.306, 0.1981, 0.5111], ["Ge", "1a", 0, 0, 0.0895], ["Ge", "1b", "1/3", "2/3", 0.5798], ["Ge", "1c", "2/3", "1/3", 0.2208], ["S", "1a", 0, 0, 0.7108], ["S", "1b", "1/3", "2/3", 0.2022], ["S", "3d", 0.0863, 0.2347, 0.2515], ["S", "3d", 0.1854, 0.7531, 0.744], ["S", "3d", 0.4055, 0.2335, 0.9622], ["S", "3d", 0.51, 0.0762, 0.4559]]}}, "values": {"formation_energy_eV_per_atom": -1.675, "energy_above_hull_meV_per_atom": 27, "cohesive_energy_eV_per_atom": 5.05, "band_gap_eV": 1.51, "gap_is_direct": false, "least_direct_gap_eV": 1.62, "density_g_per_cm3": 4.04, "volume_Å3_per_atom": 21.45, "magnetic_order": "none", "dimensions_of_bonding": 3, "is_polar": true, "nearest_neighbours_Å": {"Ge–S": 2.2, "Y–S": 2.72}, "neighbours": {"Y1": "8 S at 2.74 to 3.39 Å and 1 Ge at 3.35 Å", "Y2": "8 S (7 at 2.72 to 3.00 and 1 at 3.44 Å) [1 more S at 4.07 Å]", "Ge1 and Ge2": "4 S at 2.20 to 2.23 Å [GeS₄ tetrahedron, angles 103 to 115°]", "Ge3": "6 S (3 at 2.55 and 3 at 2.76 Å) [GeS₆ octahedron, angles 87 to 96°]", "S1, S2, S3 and S4": "1 Ge at 2.20 to 2.23 Å and 3 Y at 2.81 to 3.07 Å", "S5 and S6": "4 Y (3 at 2.72 to 2.84 and 1 at 3.39 to 3.44 Å) and 1 Ge at 2.55 to 2.76 Å"}, "lowest_mixture_of_other_formulas": [{"formula": "Y2S3", "space_group": "Ia-3", "share_of_atoms": 0.652, "formation_energy_eV_per_atom": -2.408, "structure_is_by_analogy": true}, {"formula": "GeS2", "space_group": "P2_1/c", "share_of_atoms": 0.326, "formation_energy_eV_per_atom": -0.402, "structure_is_from": "the Materials Project"}, {"formula": "Ge", "share_of_atoms": 0.022}], "energy_above_that_mixture_meV_per_atom": 27}, "notes_on_the_results": {"notes": ["Through its 8 S, each Y shares faces with 2 Y and 1 Ge, edges with 4 Y and 1 Ge, and corners with 6 Y and 3 Ge. Through their 4 S, Ge1 and Ge2 each share edges with 3 Y, and corners with 6 Y. Through its 6 S, Ge3 shares faces with 6 Y, and corners with 6 Y.", "The Y₂S₃ in the mixture lies 9 meV per atom below a measured form, which is in space group P2_1/m (COD 4030479).", "No moments survive from a start with parallel spins.", "The band gap is indirect, from M to a point near k = (0.03, −0.02, 0.36). The least direct gap lies at a point near k = (0.33, 0.33, 0.49). Here k is in the reciprocal axes of the conventional cell."]}, "run_times": {"relaxation_and_ground_state": ["The learned potential PET-MAD, first guess at the structure, which DFT may not use (23 atoms): 19 s on 4 vCPUs (AMD EPYC).", "r²SCAN single point (23 atoms, 24 k-points, spin-polarised): 38 s on 4 vCPUs (AMD EPYC).", "r²SCAN single point (23 atoms, 112 k-points): 13 s on 16 vCPUs (AMD EPYC).", "r²SCAN relaxation (23 atoms, 24 k-points, 8 steps): 17 s on 16 vCPUs (AMD EPYC).", "r²SCAN single point with band energies, 3 runs (23 atoms, 24 k-points): from 14 s (bands at 26 k-points) to 20 s (bands at 44 k-points) on 16 vCPUs (AMD EPYC), summing to 49 s.", "Together these used 25 vCPU-minutes."]}}